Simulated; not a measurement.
{"formula": "Ca2SiB2O7", "space_group": "P-42_1m", "property": "point defect", "of": {"defect": "Al on Si's site"}, "method": {"name": "r²SCAN supercell at one k-point, searched from several starting structures in PBEsol, relaxed in VASP, given its energies by single points in our DFT code, corrected for its size, and set against HSE06's band edges", "program": "VASP 6.6.1 for the supercells' structures, with our DFT code for their energies, our DFT code for the band edges and the permittivity, and pydefect 0.10.1 for the correction", "known_error": "Twenty-four acceptors' levels were 0.26 eV from measured ones on average, and mostly too deep, and localised holes were up to 0.8 eV too deep; formation energies were 0.5 eV off for Schottky and Frenkel pairs, nearly all in halides, and a like calculation of neutral oxygen vacancies was 0.8 eV off. All those tests but the oxygen vacancies' had VASP's energies for the supercells, and not our DFT code's. The cells weren't relaxed again in our DFT code, which would usually change the energies only slightly. A capture's relaxation and emission peak are more sensitive to that."}, "notes": ["Charges from +1 to −1 were calculated, in a supercell of 96 atoms whose images lie 10.0 Å apart. There, at one mean-value k-point, away from Γ, VASP relaxed eleven defect structures with PBEsol, and then, with r²SCAN, the best at each charge that the defect held. A relaxation stops, often at its first step in the second functional, once it is predicted to gain under 4 meV more in the first or 8 meV in the second, and that gain is counted. One that runs out of steps may have up to 50 meV left. The size correction (after Kumagai and Oba) uses a static permittivity of 7.6 to 9.4 by axis.", "The remaining notes are on the crystal's structure and ground state.", "The gap in r²SCAN is typically 20 to 30% too narrow, by our tests."], "caution": "Some of these results are doubtful; see the notes after them.", "structure": {"cell": {"a": 7.103, "c": 4.806}, "sites": [["Ca", "4e", 0.1604, 0.6604, 0.4895], ["Si", "2a", 0, 0, 0], ["B", "4e", 0.3671, 0.8671, 0.0381], ["O", "2c", 0, 0.5, 0.8413], ["O", "4e", 0.3559, 0.8559, 0.7513], ["O", "8f", 0.0788, 0.1763, 0.813]], "relaxed_in": "r²SCAN", "starting_structure": "a measured one from the Crystallography Open Database"}, "values": {"host_band_gap_eV": 7.72, "stable_charges": [0, -1], "further_charges_may_be_stable": true, "transition_levels": [{"charges": "0/-1", "above_valence_band_eV": 1.3, "below_conduction_band_eV": 6.42, "kind": "hole localised at the defect"}], "formation_energy_with_fermi_level_at_valence_band_top_eV": {"+1": null, "0": 1.75, "-1": 3.05}, "formation_energy_with_fermi_level_in_mid_gap_eV": -0.81, "growth_for_these_energies": {"favours_the_defect": "most", "chemical_potentials_from_elements_at_0_K_eV": {"Al": -6.88, "Si": -7.15}, "in_equilibrium_with": ["O₂ gas at 1000 K and 1 bar", "solid CaB₂O₄ from the Materials Project", "solid Ca₂B₂O₅ from the Materials Project", "solid Ca₃Al₂Si₃O₁₂ from the Materials Project"]}, "unpaired_electrons": {"0": 1, "-1": 0}, "capture_of_a_carrier": {"charge_before": 0, "captures": "electron", "zero_phonon_line_eV": 6.42, "relaxation_energy_eV": 1.32, "mean_phonon_energy_meV": 90, "huang_rhys_factor": 14.7, "classical_barrier_to_nonradiative_capture_eV": 4.91, "emission_peak_if_radiative_eV": 5.1, "emission_width_at_300_K_eV": 0.84}}, "ground_state": {"method": "r²SCAN", "program": "our DFT code", "energy_above_hull_meV_per_atom": 0, "magnetic_order": "none"}, "notes_on_the_results": {"notes": ["Aligned by the mean electrostatic potential, HSE06's valence-band top lies 0.83 eV below r²SCAN's, and its conduction-band bottom 0.28 eV above r²SCAN's, whose gap is 6.62 eV with the supercell's settings. Unless it is said below, a deep level stays put while those edges move, so its depth changes by that edge's shift.", "The formation energies and levels are from single points in our DFT code with r²SCAN, at the same k-point, on the structures that VASP relaxed: the perfect cell's and the defect's at charges of +1, 0 and −1, and also as the trapped hole distorts it. The elements' energies are our DFT code's too, as the chemical potentials are. The structures, the spins, the orbitals that decide which states count and the relaxation that follows a capture are VASP's. So are r²SCAN's own gap and band edges above, and the energy by which the perfect crystal traps a carrier, which therefore compares only roughly with the energies here.", "At the level (0/−1) the hole is localised on a single O (one with 1 Al, 1 B and 2 Ca neighbours). Its energy is taken from the orbital that it empties, in the distorted cell with that orbital filled, since r²SCAN would spread it out, and moves with the valence-band top from r²SCAN to HSE06. It isn't known whether the defect can turn positive, since no starting structure put a second hole into the first one's distortion.", "At a charge of −1, it has 4 O at 1.75 Å, where Si had 4 O at 1.64 Å. At a charge of 0 the defect has the localised hole. 63% of its orbital is on one O, with 17% on another O nearby. The first O's bond to B, of 1.49 Å, lengthens by 0.07 Å, its bond to Al, of 1.75 Å, lengthens by 0.08 Å, and its 2 bonds to Ca, of 2.30 to 2.47 Å, lengthen by between 0.12 and 0.21 Å.", "At a charge of +1 it or the atoms near it can rearrange, but the best such structure that was found didn't come out stable: it has 4 O at 1.72 to 2.01 Å, where Si had 4 O at 1.64 Å (of which 1 O is now 2.13 Å away), and lies 0.6 Å off the site, and two O have formed a bond of 1.54 Å.", "At a charge of 0 the defect can capture an electron from the conduction-band bottom, which frees 6.42 eV. The atoms then move, by 1.8 amu^½ Å in mass-weighted distance, and give 1.32 eV to phonons, so the emission peaks at 5.10 eV. Of that relaxation, 0.44 eV is the correction for the cell's size, mostly for the ions' polarisation beyond it. The motion and its forces are only those within the cell. By the forces that set off that motion, the phonons' mean energy is 90 meV, and so the Huang–Rhys factor is 15. That makes the band 0.81 eV wide at half its height in the cold, and 0.84 eV at 300 K. The two states' parabolas cross 4.9 eV up, which is the classical barrier to capture without light. Any error in HSE06's gap passes into these energies. Stiff modes rule the phonons' mean energy, so the Huang–Rhys factor is a lower bound. In our tests in GaN, this method's emission peaks were 0.15 to 0.9 eV too low.", "By this method a hole also traps itself in the perfect crystal, by 1.10 eV, so no more than the rest of its depth binds it to the defect.", "O₂ is taken as no richer than at 1000 K and 1 bar, and all else is at 0 K. With the Fermi level less than 4.67 eV below the conduction-band bottom its energy is below zero, so it would form until it had pushed the Fermi level back.", "Only the nearest neighbours are listed, so longer bonds may be left out. HSE06 often makes so wide a gap too narrow, by a few tenths of an eV or, in the widest, by over 2 eV, so levels may lie further from one edge or both than is given, and one just inside the true gap may be missed. The edges' error also passes into the formation energies of charged states, and of those with a shallow or localised carrier.", "With two or more holes, this defect may have a lower structure than the search found, since two O atoms can then bond, and not every pair was tried. So the values that this is likeliest to change aren't given, and the others are for the structures that were found."]}, "run_times": {"this_property": ["Our DFT code, r²SCAN single point (24 atoms, 48 k-points): 16 s on 4 vCPUs (Intel Xeon).", "Our DFT code, HSE06 single point with band energies (24 atoms, 36 k-points, bands at 1 k-point): 24 s on 16 vCPUs (AMD EPYC).", "Our DFT code, r²SCAN single point with band energies (24 atoms, 108 k-points, bands at 4 k-points): 21 s on 4 vCPUs (Intel Xeon).", "Our DFT code, r²SCAN DFPT Γ-point phonons, permittivity and Born charges with their ground state (24 atoms, 48 k-points, further k-points of its own for the field's response): 52 s on 16 vCPUs (AMD EPYC).", "pydefect, finite-size charge corrections, 15 runs: 1 to 5 s each on 4 vCPUs (AMD EPYC), summing to 25 s.", "Our DFT code, r²SCAN single point, 5 runs (96 atoms, 1 k-point): from 40 s to 92 s (spin-polarised) on 4 vCPUs (Intel Xeon), summing to 4.3 min.", "Our DFT code, r²SCAN single point with band energies (24 atoms, 108 k-points, bands at 14 k-points): 37 s on 4 vCPUs (Intel Xeon).", "Its runs, timed or not, include those on the perfect crystal, and any on an element, but not those behind its hull of competing phases."]}}